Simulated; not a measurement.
{"formula": "Ba2Au2In", "space_group": "C2/c", "property": "relaxed structure and formation energy", "method": {"name": "r²SCAN", "program": "dft", "known_error": "On alloys and other crystals with few anions or none in our tests, it missed measured formation enthalpies by 0.05 eV per atom and volumes by 1.5% on average. Its competing phases and elements may have used any of our builds. Put on one zero, their energies agreed within 0.13 meV per atom in nine of ten, but about one magnetic run in fifty ended in another state."}, "notes": ["A learned potential took the relaxation's first steps, and DFT finished it. No distortion of lower symmetry was looked for, except any that an order of spins or orbitals brings, so the crystal may be unstable against one.", "The values with spin–orbit coupling rest on a further run, with no atom moved. All the others leave it out.", "The hull is built from a list of measured and predicted phases of these elements, in the same method. Most of those were relaxed by a learned potential and then loosely by DFT, which in a few left the potential's cell as it was.", "In our tests the cohesive energies of 22 transition metals missed by 0.4 eV per atom on average, and a compound carries its elements' errors in proportion.", "The states at the Fermi level are averaged over about 0.1 eV.", "The formation energy is relative to bcc Ba, fcc Au and tetragonal In.", "Our list of phases has no other structure of this formula, so none was compared."], "values": {"formation_energy_eV_per_atom": -0.729, "energy_above_hull_meV_per_atom": 28, "cohesive_energy_eV_per_atom": 3.39, "band_gap_eV": 0.0, "states_at_fermi_level_per_eV_per_atom": 0.62, "unenhanced_sommerfeld_coefficient_mJ_per_K2_per_mol_of_atoms": 1.46, "density_g_per_cm3": 8.49, "volume_Å3_per_atom": 30.64, "magnetic_order": "none", "formation_energy_with_spin_orbit_eV_per_atom": -0.728, "band_gap_with_spin_orbit_eV": 0.0, "states_at_fermi_level_with_spin_orbit_per_eV_per_atom": 0.61, "dimensions_of_bonding": 3, "is_polar": false, "nearest_neighbours_Å": {"Au–Au": 2.89, "Au–In": 2.91, "Ba–Au": 3.37}, "neighbours": {"Ba": "6 Au at 3.37 to 3.49 Å, 4 In (1 at 3.73, 1 at 3.77 and 2 at 3.84 Å) and 5 Ba at 4.06 to 4.22 Å", "Au": "1 Au at 2.89 Å, 2 In at 2.91 and 3.06 Å and 6 Ba at 3.37 to 3.49 Å", "In": "4 Au (2 at 2.91 and 2 at 3.06 Å) and 8 Ba (2 at 3.73, 2 at 3.77 and 4 at 3.84 Å) [distorted icosahedron]"}, "lowest_mixture_of_other_formulas": [{"formula": "Ba3Au5", "space_group": "Cmcm", "share_of_atoms": 0.4, "formation_energy_eV_per_atom": -0.81, "structure_is_by_analogy": true}, {"formula": "BaAu", "space_group": "Pnma", "share_of_atoms": 0.3, "formation_energy_eV_per_atom": -0.789, "structure_is_from": "the Materials Project"}, {"formula": "BaIn2", "space_group": "Imma", "share_of_atoms": 0.3, "formation_energy_eV_per_atom": -0.655, "structure_is_from": "the Materials Project"}], "energy_above_that_mixture_meV_per_atom": 28}, "structure": {"cell": {"a": 11.301, "b": 6.335, "c": 8.859, "beta": 104.93}, "sites": [["Ba", "8f", 0.1486, 0.1473, 0.1464], ["Au", "8f", 0.1376, 0.363, 0.4939], ["In", "4e", 0, 0.641, 0.25]], "relaxed_in": "r²SCAN", "before_relaxation": {"source": "a calculated one, made by putting other elements into a structure from the Materials Project or the Crystallography Open Database and relaxing it with the learned potential PET-OMat", "space_group": "C2/c", "cell": {"a": 11.491, "b": 6.4, "c": 8.891, "beta": 105.24}, "sites": [["Ba", "8f", 0.147, 0.149, 0.1454], ["Au", "8f", 0.1386, 0.363, 0.4924], ["In", "4e", 0, 0.6436, 0.25]]}}, "notes_on_the_results": {"notes": ["The relaxed crystal is itself among the listed phases, one from Alexandria.", "No lower state came from starting with parallel spins."]}, "run_times": {"relaxation_and_ground_state": ["The learned potential PET-MAD, first guess at the structure, which DFT may not use (10 atoms): 20 s on 4 vCPUs (AMD EPYC).", "r²SCAN single point, 2 runs (10 atoms): 13 s (120 k-points, light settings) and 20 s (30 k-points, spin-polarised) on 4 vCPUs (AMD EPYC).", "r²SCAN single point, 3 runs (10 atoms): from 10 s (120 k-points, spin-polarised, light settings) to 13 s (300 k-points) on 16 vCPUs (AMD EPYC), summing to 34 s.", "r²SCAN relaxation (10 atoms, 147 k-points, 4 steps): 12 s on 16 vCPUs (AMD EPYC).", "r²SCAN single point with band energies (10 atoms, 144 k-points, bands at 232 k-points): 17 s on 16 vCPUs (AMD EPYC).", "r²SCAN single point with density of states (10 atoms, 75 k-points, 600-point k-mesh for the density of states): 15 s on 16 vCPUs (AMD EPYC).", "r²SCAN+SOC single point with density of states (10 atoms, 75 k-points, 600-point k-mesh for the density of states): 59 s on 16 vCPUs (AMD EPYC).", "Together these used 40 vCPU-minutes."]}}